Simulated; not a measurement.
{"formula": "V2CAs", "space_group": "P6_3/mmc", "property": "relaxed structure and formation energy", "method": {"name": "r²SCAN", "program": "dft", "known_error": "On compounds other than oxides and halides in our tests, it missed measured formation enthalpies by 0.06 eV per atom and volumes by 1.6% on average. Its competing phases and elements may have used any of our builds. Put on one zero, their energies agreed within 0.13 meV per atom in nine of ten, but about one magnetic run in fifty ended in another state."}, "notes": ["A learned potential took the relaxation's first steps, and DFT finished it. No distortion of lower symmetry was looked for, except any that an order of spins or orbitals brings, so the crystal may be unstable against one.", "The hull is built from a list of measured and predicted phases of these elements, in the same method. Most of those were relaxed by a learned potential and then loosely by DFT, which in a few left the potential's cell as it was.", "In our tests the cohesive energies of 22 transition metals missed by 0.4 eV per atom on average, and a compound carries its elements' errors in proportion.", "The states at the Fermi level are averaged over about 0.1 eV.", "Our list of phases has no other structure of this formula, so none was compared."], "structure": {"cell": {"a": 3.11, "c": 11.243}, "sites": [["V", "4f", "1/3", "2/3", 0.5915], ["C", "2a", 0, 0, 0], ["As", "2c", "1/3", "2/3", 0.25]], "relaxed_in": "r²SCAN", "before_relaxation": {"source": "a calculated one from the Materials Project", "space_group": "P6_3/mmc", "cell": {"a": 3.114, "c": 11.252}, "sites": [["V", "4f", "1/3", "2/3", 0.5919], ["C", "2a", 0, 0, 0], ["As", "2c", "1/3", "2/3", 0.25]]}}, "values": {"formation_energy_eV_per_atom": -0.62, "energy_above_hull_meV_per_atom": 12, "cohesive_energy_eV_per_atom": 5.58, "band_gap_eV": 0.0, "states_at_fermi_level_per_eV_per_atom": 0.59, "unenhanced_sommerfeld_coefficient_mJ_per_K2_per_mol_of_atoms": 1.38, "density_g_per_cm3": 6.66, "volume_Å3_per_atom": 11.77, "magnetic_order": "none", "dimensions_of_bonding": 3, "is_polar": false, "nearest_neighbours_Å": {"V–C": 2.07, "V–As": 2.53}, "neighbours": {"V": "3 C at 2.07 Å, 3 As at 2.53 Å and 9 V (3 at 2.73 and 6 at 3.11 Å) [VC₃As₃ octahedron, angles 76 to 97°]", "C": "6 V at 2.07 Å", "As": "6 V at 2.53 Å"}, "lowest_mixture_of_other_formulas": [{"formula": "VAs", "space_group": "Cmcm", "share_of_atoms": 0.5, "formation_energy_eV_per_atom": -0.658, "structure_is_from": "the Materials Project"}, {"formula": "V6C5", "space_group": "P3_112", "share_of_atoms": 0.458, "formation_energy_eV_per_atom": -0.662, "structure_is_from": "the Materials Project"}, {"formula": "C", "share_of_atoms": 0.042}], "energy_above_that_mixture_meV_per_atom": 12}, "measured": ["Measured: Sommerfeld coefficient 2.92 mJ/(K²·mol of atoms) (MAX phase, low-temperature heat capacity).", "Measured: band gap 0 eV (MAX phase, a metal, no gap).", "Measured: density 6.63 g/cm³ (theoretical density from lattice parameters)."], "notes_on_the_results": {"notes": ["Through its 3 C and 3 As, V shares a face with 1 V, edges with 9 V, and corners with 9 V (V–C/As–V 138 to 180°).", "The formation energy is relative to bcc V, graphite and black As (not its usual form).", "The relaxed crystal is itself among the listed phases, one from the Materials Project, and the Materials Project or the COD lists a sample in its space group.", "No lower state came from starting with parallel or opposed spins."]}, "run_times": {"relaxation_and_ground_state": ["r²SCAN single point, 10 runs (8 atoms): from 5 s (484 k-points, light settings) to 13 s (484 k-points, spin-polarised, light settings) on 4 vCPUs (AMD EPYC), summing to 81 s.", "r²SCAN single point, 2 runs (16 atoms, 288 k-points, spin-polarised, light settings): 10 to 12 s each on 16 vCPUs (AMD EPYC).", "r²SCAN relaxation (8 atoms, 576 k-points, 5 steps): 10 s on 4 vCPUs (AMD EPYC).", "r²SCAN single point with band energies (8 atoms, 676 k-points, bands at 204 k-points): 16 s on 4 vCPUs (AMD EPYC).", "Together these used 13 vCPU-minutes."]}}